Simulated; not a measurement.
{"material": "Mo₃Os on 3C-SiC(001)", "family": "contacts to silicon carbide", "design": {"semiconductor": "3C-SiC", "face": "(001)", "contact": "Mo3Os"}, "name": "Mo₃Os on 3C-SiC(001)", "semiconductor": "3C-SiC", "semiconductor_face": "(001)", "contact": "Mo3Os", "contact_structure": "relaxed from COD 1538575", "contact_space_group": "Pm-3n", "spin": "none, so any magnetic order is left out", "terminating_element": null, "segregated_element": null, "method": "Periodic cells of alternating semiconductor and contact, each with two interfaces and its own orientation of the contact, which takes the strain. The learned potential PET-MAD chose each cell's endings and arrangement. Our DFT code then relaxed all but the semiconductor's middle in r²SCAN (PAW, 480 eV). A barrier joins r²SCAN's Fermi level to the bulk's HSE06 band edges through the electrostatic potential in that middle, with spin–orbit coupling in the valence edge. It and the interface energy are means of the cell's two interfaces. The interface energy is against the bulk semiconductor and the strained contact, whose strain energy is the learned potential's, at the chemical potentials given, which are in the middle of any range that is left free, and against the pure element for any added atoms. That with no reservoir has each cell at the potentials that favour it least, of those that the two crystals allow. A relaxation has settled once its forces are under 0.12 eV/Å and the next step promises under 0.03 eV, or once they are under 0.35 eV/Å and two steps have gained under 0.03 eV.", "check_against_measurements": {"summary": "This method failed its comparison with measurements on such contacts. Against 8 published barriers of cleanly laid or reacted contacts on bare 6H-SiC, it was 0.39 eV off (root mean square), and 0.18 eV too high on average. Seven more, on oxygen-covered 3C-SiC, were 0.71 eV too low. Over all 15, the difference between two contacts was 0.51 eV off, which is worse than the 0.41 eV of predicting none, and had the right sign in only 12 of 23 pairs that differ by 0.2 eV or more. Most compounds, and interface energies, are unchecked. The calculated gaps are 0.11 to 0.14 eV under the measured ones in Hara's thesis (Kyoto University). So these values are this method's, and aren't known to be a real contact's.", "properties": {}}, "notes": ["with one cell, the barrier is that of the arrangement found, and another search could give a different one", "every interface is clean and at 0 K; the search lets the outer 3 to 4 Å of each crystal mix, which for a reactive metal can take up most or all of the contact, as that may be only 11 Å thick", "the search is short and can miss the lowest arrangement, and the barriers have no image lowering or band bending", "the k-mesh is shifted to leave out the zone's centre, so states at a band's very edge aren't sampled; a negative barrier means that the Fermi level lies in the band, and its size is rough", "VASP supplied the band edges' small steps from the k-mesh to the true extrema, and the spin–orbit shift"], "electron_barrier_eV": 0.52, "hole_barrier_eV": 1.71, "hse06_band_gap_eV": 2.22, "interface_energy_J_per_m2": 2.24, "interface_energy_with_no_reservoir_J_per_m2": 2.43, "values_are": "means over the cells", "cells_without_a_result": 0, "barrier_standard_error_eV": 0.28, "barrier_standard_error_is": "from the difference between a cell's two interfaces", "chemical_potentials_against_the_elements_eV": {"Si": -0.36, "C": -0.36, "Mo": 0.01, "Os": 0.01}, "cells": [{"contact_face": "(100)", "contact_strains_percent": [-2.0, -2.0], "area_angstrom2": 47.4, "formula": "C51Mo31Os10Si54", "electron_barrier_eV": 0.52, "hole_barrier_eV": 1.71, "interface_energy_J_per_m2": 2.24, "rough_electron_barriers_at_the_semiconductors_upper_and_lower_faces_from_the_field_in_its_middle_eV": [0.79, 0.24], "k_mesh": [4, 4, 1], "largest_force_eV_per_angstrom": 0.109, "relaxation_settled": true, "thickest_mixed_layer_angstrom": 0.3, "contact_atoms": 41, "contact_atoms_over_3.6_angstrom_from_the_semiconductors": 25, "structure_from_the_learned_potential": {"lattice_angstrom": [[3.079, 6.157, 0.0], [-6.157, 3.079, 0.0], [2.172, 1.994, 36.273]], "species": ["Mo", "Os", "Mo", "Mo", "Os", "Mo", "Mo", "Mo", "Mo", "Os", "Mo", "Mo", "Mo", "Os", "C", "Mo", "Si", "Si", "Si", "Si", "Si", "C", "C", "C", "C", "C", "Si", "Si", "Si", "Si", "Si", "C", "C", "C", "C", "C", "Si", "Si", "Si", "Si", "Si", "C", "C", "C", "C", "C", "Si", "Si", "Si", "Si", "Si", "C", "C", "C", "C", "C", "Si", "Si", "Si", "Si", "Si", "C", "C", "C", "C", "C", "Si", "Si", "Si", "Si", "Si", "C", "C", "C", "C", "C", "Si", "Si", "Si", "Si", "Si", "C", "C", "C", "C", "C", "Si", "Si", "Si", "Si", "Si", "C", "C", "C", "C", "C", "Si", "Si", "Si", "Si", "Si", "C", "C", "C", "C", "C", "Si", "Si", "Si", "Si", "Si", "C", "C", "C", "C", "C", "Si", "Si", "Si", "Si", "Mo", "Mo", "Mo", "Mo", "Os", "Os", "Mo", "Mo", "Mo", "Mo", "Os", "Os", "Mo", "Mo", "Mo", "Mo", "Mo", "Mo", "Os", "Os", "Mo", "Mo", "Mo", "Mo", "Mo", "Mo"], "cartesian_positions_angstrom": [[-2.552, 6.893, -15.143], [0.163, 6.468, -15.142], [-0.998, 2.238, -15.116], [-1.782, 4.548, -15.086], [-4.478, 4.977, -15.076], [2.879, 6.083, -15.043], [-3.728, 2.642, -13.794], [1.08, 4.197, -13.569], [-1.031, 6.202, -12.781], [-1.212, 3.413, -12.744], [1.28, 6.889, -12.714], [-3.298, 5.299, -12.645], [0.546, 1.404, -12.613], [-2.874, 7.985, -12.286], [0.02, 4.769, -11.53], [-3.299, 2.919, -11.256], [1.597, 4.665, -10.491], [-1.536, 4.677, -10.442], [-1.178, 1.496, -10.368], [-4.814, 4.702, -10.258], [-1.81, 7.597, -10.247], [-1.566, 3.091, -9.335], [1.57, 6.144, -9.27], [1.543, 3.167, -9.264], [-4.59, 3.068, -9.236], [-1.576, 6.112, -9.212], [-0.01, 3.117, -8.197], [0.02, 6.165, -8.195], [-3.083, 9.228, -8.164], [-3.06, 3.069, -8.153], [-3.106, 6.154, -8.139], [-0.001, 1.558, -7.107], [-0.008, 4.632, -7.091], [0.007, 7.692, -7.088], [-3.086, 4.608, -7.076], [-3.075, 7.697, -7.067], [-1.534, 1.542, -5.994], [-4.626, 4.619, -5.99], [-1.539, 4.623, -5.988], [1.534, 4.62, -5.988], [-1.535, 7.696, -5.985], [-4.62, 3.08, -4.903], [1.537, 3.079, -4.904], [1.539, 6.161, -4.904], [-1.538, 3.081, -4.905], [-1.538, 6.158, -4.9], [0.0, 6.157, -3.81], [-3.079, 3.079, -3.81], [-3.079, 6.157, -3.81], [0.0, 0.0, -3.81], [0.0, 3.079, -3.81], [-3.079, 1.539, -2.721], [-3.079, 4.618, -2.721], [-3.079, 7.696, -2.721], [0.0, 1.539, -2.721], [0.0, 4.618, -2.721], [1.539, 4.618, -1.633], [-1.539, 1.539, -1.633], [-1.539, 4.618, -1.633], [-1.539, 7.696, -1.633], [-4.618, 4.618, -1.633], [1.539, 6.157, -0.544], [-1.539, 3.079, -0.544], [-1.539, 6.157, -0.544], [-4.618, 3.079, -0.544], [1.539, 3.079, -0.544], [-3.079, 6.157, 0.544], [0.0, 0.0, 0.544], [0.0, 3.079, 0.544], [0.0, 6.157, 0.544], [-3.079, 3.079, 0.544], [-3.079, 7.696, 1.633], [0.0, 1.539, 1.633], [0.0, 4.618, 1.633], [-3.079, 1.539, 1.633], [-3.079, 4.618, 1.633], [-1.539, 4.618, 2.721], [-1.539, 7.696, 2.721], [-4.618, 4.618, 2.721], [1.539, 4.618, 2.721], [-1.539, 1.539, 2.721], [-1.539, 6.157, 3.81], [-4.618, 3.079, 3.81], [1.539, 3.079, 3.81], [1.539, 6.157, 3.81], [-1.539, 3.079, 3.81], [-0.001, 3.078, 4.9], [0.0, 6.155, 4.9], [-3.078, 3.077, 4.9], [-3.077, 6.154, 4.9], [0.0, -0.002, 4.901], [-3.078, 1.537, 5.988], [-3.076, 7.691, 5.988], [-0.001, 1.54, 5.988], [-3.078, 4.614, 5.992], [-0.0, 4.617, 5.992], [1.543, 4.606, 7.081], [-4.62, 4.621, 7.081], [-1.536, 7.695, 7.081], [-1.541, 1.534, 7.081], [-1.539, 4.613, 7.088], [1.546, 6.145, 8.164], [-4.624, 3.082, 8.165], [-1.538, 6.163, 8.172], [-1.54, 3.064, 8.174], [1.539, 3.074, 8.181], [3.079, 6.152, 9.247], [0.012, 6.113, 9.264], [-3.089, 3.112, 9.267], [-3.07, 6.157, 9.278], [-0.008, 3.068, 9.28], [-0.001, 7.69, 10.271], [-3.023, 4.645, 10.334], [-0.054, 4.583, 10.334], [-3.111, 7.724, 10.394], [0.03, 1.5, 10.395], [-1.501, 7.284, 11.337], [-1.58, 1.926, 11.338], [-4.417, 4.84, 11.495], [1.342, 4.392, 11.494], [-1.535, 4.619, 12.055], [-6.144, 3.077, 12.259], [-3.427, 6.494, 13.659], [0.372, 2.759, 13.655], [-3.856, 3.812, 13.634], [0.799, 5.448, 13.628], [-1.151, 7.282, 13.769], [-1.907, 1.979, 13.769], [-1.525, 4.628, 14.789], [-6.147, 3.088, 14.864], [-0.745, 2.312, 16.173], [-2.305, 6.944, 16.175], [1.162, 4.256, 16.074], [-3.448, 2.709, 16.215], [0.395, 6.552, 16.205], [-4.214, 5.003, 16.071], [-1.53, 4.626, 17.363], [-6.139, 3.086, 17.427], [0.794, 5.387, 18.652], [-3.854, 3.884, 18.679], [0.402, 2.702, 18.643], [-1.142, 7.316, 18.682], [-3.45, 6.543, 18.657], [-1.919, 1.937, 18.677], [-1.515, 4.636, 19.932], [-6.155, 3.091, 20.009]]}, "structure_relaxed_in_r2scan": {"lattice_angstrom": [[3.079, 6.157, 0.0], [-6.157, 3.079, 0.0], [2.056, 1.886, 36.313]], "species": ["Mo", "Os", "Mo", "Mo", "Os", "Mo", "Mo", "Mo", "Mo", "Os", "Mo", "Mo", "Mo", "Os", "C", "Mo", "Si", "Si", "Si", "Si", "Si", "C", "C", "C", "C", "C", "Si", "Si", "Si", "Si", "Si", "C", "C", "C", "C", "C", "Si", "Si", "Si", "Si", "Si", "C", "C", "C", "C", "C", "Si", "Si", "Si", "Si", "Si", "C", "C", "C", "C", "C", "Si", "Si", "Si", "Si", "Si", "C", "C", "C", "C", "C", "Si", "Si", "Si", "Si", "Si", "C", "C", "C", "C", "C", "Si", "Si", "Si", "Si", "Si", "C", "C", "C", "C", "C", "Si", "Si", "Si", "Si", "Si", "C", "C", "C", "C", "C", "Si", "Si", "Si", "Si", "Si", "C", "C", "C", "C", "C", "Si", "Si", "Si", "Si", "Si", "C", "C", "C", "C", "C", "Si", "Si", "Si", "Si", "Mo", "Mo", "Mo", "Mo", "Os", "Os", "Mo", "Mo", "Mo", "Mo", "Os", "Os", "Mo", "Mo", "Mo", "Mo", "Mo", "Mo", "Os", "Os", "Mo", "Mo", "Mo", "Mo", "Mo", "Mo"], "cartesian_positions_angstrom": [[-2.543, 6.945, -15.224], [0.179, 6.5, -15.154], [-1.0, 2.281, -15.19], [-1.798, 4.581, -14.978], [-4.451, 5.028, -15.079], [2.874, 6.091, -14.926], [-3.706, 2.678, -13.778], [1.066, 4.234, -13.542], [-1.003, 6.206, -12.768], [-1.222, 3.42, -12.752], [1.292, 6.947, -12.714], [-3.294, 5.393, -12.563], [0.589, 1.414, -12.638], [-2.882, 7.985, -12.286], [0.02, 4.755, -11.542], [-3.311, 2.968, -11.218], [1.599, 4.659, -10.494], [-1.505, 4.665, -10.438], [-1.213, 1.481, -10.373], [-4.843, 4.704, -10.262], [-1.764, 7.58, -10.268], [-1.553, 3.085, -9.315], [1.56, 6.134, -9.262], [1.538, 3.159, -9.254], [-4.599, 3.073, -9.239], [-1.565, 6.105, -9.207], [-0.006, 3.113, -8.183], [0.02, 6.156, -8.184], [-3.086, 9.218, -8.168], [-3.063, 3.07, -8.153], [-3.103, 6.143, -8.143], [-0.001, 1.547, -7.102], [-0.011, 4.626, -7.078], [0.006, 7.69, -7.085], [-3.085, 4.606, -7.07], [-3.069, 7.691, -7.066], [-1.536, 1.538, -5.994], [-4.626, 4.613, -5.99], [-1.542, 4.619, -5.983], [1.538, 4.615, -5.99], [-1.534, 7.691, -5.984], [-4.62, 3.076, -4.901], [1.538, 3.075, -4.903], [1.54, 6.156, -4.904], [-1.539, 3.075, -4.902], [-1.538, 6.154, -4.897], [0.0, 6.157, -3.81], [-3.079, 3.079, -3.81], [-3.079, 6.157, -3.81], [0.0, 0.0, -3.81], [0.0, 3.079, -3.81], [-3.079, 1.539, -2.721], [-3.079, 4.618, -2.721], [-3.079, 7.696, -2.721], [0.0, 1.539, -2.721], [0.0, 4.618, -2.721], [1.539, 4.618, -1.633], [-1.539, 1.539, -1.633], [-1.539, 4.618, -1.633], [-1.539, 7.696, -1.633], [-4.618, 4.618, -1.633], [1.539, 6.157, -0.544], [-1.539, 3.079, -0.544], [-1.539, 6.157, -0.544], [-4.618, 3.079, -0.544], [1.539, 3.079, -0.544], [-3.079, 6.157, 0.544], [0.0, 0.0, 0.544], [0.0, 3.079, 0.544], [0.0, 6.157, 0.544], [-3.079, 3.079, 0.544], [-3.079, 7.696, 1.633], [0.0, 1.539, 1.633], [0.0, 4.618, 1.633], [-3.079, 1.539, 1.633], [-3.079, 4.618, 1.633], [-1.539, 4.618, 2.721], [-1.539, 7.696, 2.721], [-4.618, 4.618, 2.721], [1.539, 4.618, 2.721], [-1.539, 1.539, 2.721], [-1.539, 6.157, 3.81], [-4.618, 3.079, 3.81], [1.539, 3.079, 3.81], [1.539, 6.157, 3.81], [-1.539, 3.079, 3.81], [0.001, 3.082, 4.9], [0.002, 6.159, 4.902], [-3.075, 3.081, 4.901], [-3.075, 6.158, 4.9], [0.003, 0.002, 4.904], [-3.067, 1.543, 5.984], [-3.071, 7.694, 5.989], [0.01, 1.548, 5.987], [-3.067, 4.62, 5.989], [0.01, 4.622, 5.994], [1.553, 4.616, 7.086], [-4.607, 4.631, 7.075], [-1.524, 7.704, 7.076], [-1.53, 1.541, 7.078], [-1.528, 4.621, 7.089], [1.562, 6.159, 8.168], [-4.612, 3.096, 8.15], [-1.52, 6.174, 8.169], [-1.526, 3.068, 8.17], [1.552, 3.082, 8.18], [3.105, 6.168, 9.238], [0.028, 6.137, 9.271], [-3.084, 3.114, 9.248], [-3.048, 6.154, 9.27], [0.004, 3.094, 9.274], [0.012, 7.711, 10.278], [-3.034, 4.637, 10.307], [-0.024, 4.6, 10.339], [-3.073, 7.748, 10.38], [0.05, 1.51, 10.417], [-1.468, 7.35, 11.37], [-1.571, 1.991, 11.32], [-4.399, 4.871, 11.48], [1.402, 4.378, 11.443], [-1.563, 4.601, 12.061], [-6.215, 3.076, 12.248], [-3.561, 6.446, 13.532], [0.256, 2.649, 13.814], [-3.945, 3.684, 13.557], [0.648, 5.313, 13.644], [-1.284, 7.196, 13.861], [-2.014, 1.868, 13.722], [-1.685, 4.541, 14.786], [-6.283, 2.978, 14.827], [-0.909, 2.248, 16.201], [-2.473, 6.859, 16.206], [1.051, 4.203, 16.24], [-3.586, 2.657, 16.329], [0.303, 6.467, 16.14], [-4.314, 4.911, 15.962], [-1.644, 4.577, 17.397], [-6.272, 3.052, 17.44], [0.66, 5.37, 18.71], [-3.98, 3.861, 18.701], [0.282, 2.614, 18.628], [-1.267, 7.257, 18.641], [-3.551, 6.476, 18.756], [-2.023, 1.872, 18.776], [-1.631, 4.604, 19.958], [-6.268, 3.033, 20.042]]}}], "notes_on_the_results": {"notes": ["the search could add or remove atoms at the chemical potentials given, as if from a reservoir, and the interface energy includes what that gained; had the two crystals been their only source, with pure elements left over, the same cells would give 2.43 J/m², or less if those elements reacted in turn"]}, "run_times": ["structure search with the learned potential PET-MAD (146 atoms): 893 s on 16 vCPUs (AMD EPYC).", "r²SCAN relaxation in our DFT code (146 atoms): 339 s on 16 vCPUs (AMD EPYC).", "r²SCAN single point in our DFT code (146 atoms): 434 s on 16 vCPUs (AMD EPYC)."]}